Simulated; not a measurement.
{"formula": "Ni0.25Zn0.75CO3", "space_group": "R-3c", "property": "random alloy", "of": {"alloy": "Ni1-xZnxCO3", "x": 0.75}, "method": {"name": "r²SCAN+U (U = 2.4 eV on Ni) on a special quasirandom cell of 80 atoms, at 0 K and without the entropy of mixing; the gap is HSE06's without spin–orbit coupling, from that cell's highest filled level to its lowest empty one", "program": "The DFT code, and icet 4.0 for the arrangement", "known_error": "In our tests on 44 magnetic insulators of 3d metals, HSE06 missed the measured gap, mostly an edge of absorption, by 0.7 eV on average, and was usually too wide."}, "notes": ["The gap is that of one small arrangement, whose outermost levels may lie on a few atoms, so it can differ in a larger cell.", "In our tests two codes' mixing energies differed by up to 1.3 meV per atom, which here would be 0.03 eV in the interaction parameter.", "r²SCAN+U can choose the wrong magnetic order for an end member, or give one to a crystal that really has none.", "The cell holds only 4 Ni atoms, so it is a rough stand-in for a random alloy.", "The distances are means over each shared site's 6 nearest atoms."], "values": {"band_gap_eV": 5.36, "mixing_energy_meV_per_atom": 0.5, "interaction_parameter_eV_per_shared_site": 0.015, "formation_energy_eV_per_atom": -1.623, "net_spin_moment_μB_per_atom": 0.0, "mean_sizes_of_spin_moments_in_atomic_spheres_μB": {"Ni": 1.73}, "density_g_per_cm3": 4.44, "volume_Å3_per_atom": 9.26, "volume_above_vegards_law_percent": 0.0, "mean_nearest_neighbour_distances_Å": {"Ni–O": 2.08, "Zn–O": 2.1}}, "structure": {"cell": {"a": 4.64, "c": 14.895}, "sites": [[{"Ni": 0.25, "Zn": 0.75}, "6b", 0, 0, 0], ["C", "6a", 0, 0, 0.25], ["O", "18e", 0.2769, 0, 0.25]], "relaxed_in": "r²SCAN+U", "starting_structure": "one between the relaxed NiCO3 and ZnCO3, both begun in the structure of NiCO3, which is a measured one from the Crystallography Open Database"}, "ground_state": {"method": "r²SCAN+U", "program": "dft", "energy_above_hull_meV_per_atom": 1}, "notes_on_the_results": {"notes": ["The cell's spins were started in the antiferromagnetic order that was found for NiCO3. No other start was tried, so a lower state may exist, and a real alloy's spins may be disordered. The mixing energy is taken from each end member's own lowest state, which for ZnCO3 has no moments.", "The structure is the supercell's average, in NiCO3's symmetry, and the atoms lie up to 0.03 Å from its sites. A learned potential took the relaxation's first steps, and DFT finished it.", "The formation energy is relative to hcp Zn, Ni's fitted energy, graphite and O₂'s fitted energy."]}, "run_times": {"this_property": ["r²SCAN+U single point, 11 runs: from 6 s (10 atoms, 100 k-points, light settings) to 21 s (10 atoms, 448 k-points, spin-polarised) on 4 vCPUs (AMD EPYC), summing to 2.0 min.", "r²SCAN+U relaxation (10 atoms, 100 k-points, spin-polarised, 6 steps): 12 s on 4 vCPUs (AMD EPYC).", "r²SCAN+U single point with band energies, 2 runs (10 atoms, 448 k-points, spin-polarised): 8 s (bands at 67 k-points) and 11 s (bands at 140 k-points) on 16 vCPUs (AMD EPYC).", "The learned potential PET-MAD, first guess at the structure, which DFT may not use (10 atoms): 16 s on 4 vCPUs (Intel Xeon).", "r²SCAN single point, 2 runs (10 atoms): 4 s (100 k-points, spin-polarised) and 5 s (448 k-points) on 4 vCPUs.", "r²SCAN relaxation (10 atoms, 100 k-points, 5 steps): 15 s on 4 vCPUs (Intel Xeon).", "r²SCAN single point with band energies, 3 runs (10 atoms, 448 k-points): from 5 s (bands at 40 k-points) to 7 s (bands at 91 k-points) on 4 vCPUs, summing to 18 s.", "The learned potential PET-OMat, relaxations of the shaken end members, with the choice of their supercell (80 atoms): 37 s on 4 vCPUs (AMD EPYC).", "icet and the learned potential PET-OMat, search for a special quasirandom structure, and its relaxation to start DFT from (80 atoms): 22 s on 4 vCPUs (AMD EPYC).", "r²SCAN+U relaxation (80 atoms, 18 k-points, spin-polarised, 4 steps): 53 s on 16 vCPUs (AMD EPYC).", "r²SCAN+U single point (80 atoms, 48 k-points, spin-polarised): 2.0 min on 16 vCPUs (AMD EPYC).", "r²SCAN+U single point with band energies, 2 runs (80 atoms, 48 k-points, spin-polarised): 2.1 min (bands at 16 k-points) and 4.9 min (bands at 65 k-points) on 16 vCPUs (AMD EPYC).", "HSE06 single point with band energies (80 atoms, 8 k-points, bands at 1 k-point, spin-polarised): 2.7 min on 32 vCPUs (Intel Xeon).", "Together these used 4.5 vCPU-hours.", "Its runs, timed or not, include those on its pure end members."]}}